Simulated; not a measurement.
{"formula": "ScAl3", "space_group": "Pm-3m", "property": "the elastic constants, and the bulk, shear and Young's moduli, in a hybrid", "method": {"name": "small strains in a hybrid, starting from the crystal as relaxed in HSEsol", "program": "dft", "run_in": "HSEsol", "as_run": ["The DFT code strained the relaxed crystal in HSEsol. Its stresses are corrected for a coarse k-mesh by runs of r²SCAN. r²SCAN has next to no gap there, so that correction is rough."], "in_general": "The crystal is strained slightly along each independent direction, in the hybrid that relaxed it and its own magnetic order. Each cell's atoms are relaxed on a coarse k-mesh, and r²SCAN's change of stress on a fine one corrects for that, except in a magnetic or correlated insulator, or where a strain nearly closes r²SCAN's gap. The moduli are Hill's means at 0 K. The DFT code relaxes the crystal and each strained cell's atoms, and gives the stresses. Our own scripts combine them and fit the constants."}, "caution": "Some of these results are doubtful; see the notes after them.", "structure": {"cell": {"a": 4.067}, "sites": [["Sc", "1a", 0, 0, 0], ["Al", "3c", 0, 0.5, 0.5]], "relaxed_in": "HSEsol", "starting_structure": "a calculated one from the Materials Project"}, "values": {"bulk_modulus_in_GPa": 96, "shear_modulus_in_GPa": 81, "Young's_modulus_in_GPa": 190}, "notes_on_the_results": {"notes": ["The DFT code strained the relaxed crystal in HSEsol. Its stresses are corrected for a coarse k-mesh by runs of r²SCAN. r²SCAN has next to no gap there, so that correction is rough.", "Elastic constants in GPa (atoms relaxed under strains of about 2%): C₁₁ = 204, C₁₂ = 41.8, C₄₄ = 81.6.", "A polycrystal, by Hill's mean: bulk modulus 96.0 GPa, shear modulus 81.4 GPa, Young's modulus 190 GPa, Poisson's ratio 0.17.", "With 686 k-points on the coarse mesh in place of 500, the bulk and shear moduli are 96.0 and 81.4 GPa, and single strains' stiffnesses move by up to 1%.", "Held at the hybrid's lattice and not its own, and with its atoms relaxed, r²SCAN gives a bulk modulus of 99.4 GPa and a shear modulus of 83.1 GPa."], "on_the_method": {"caveats": ["With 686 k-points on the coarse mesh in place of 500, the bulk and shear moduli are 96.0 and 81.4 GPa, and single strains' stiffnesses move by up to 1%."]}}, "run_times": {"this_calculation": ["r²SCAN relaxation in a fixed cell for the elastic constants, 3 runs (4 atoms, 18×18×18 k-mesh, 1 step): 4 to 8 s each on 16 vCPUs (AMD EPYC), summing to 18 s.", "HSEsol relaxation in a fixed cell for the elastic constants, 2 runs (4 atoms, 500 k-points, 1 step): 38 to 54 s each on 16 vCPUs (Intel Xeon).", "r²SCAN single point for the elastic constants, 4 runs (4 atoms): from 2 s to 3 s (both of those: 686 k-points) on 4 vCPUs, summing to 11 s.", "r²SCAN single point for the elastic constants, 2 runs (4 atoms, 18×18×18 k-mesh): 4 to 12 s each on 16 vCPUs.", "HSEsol single point for the elastic constants, 2 runs (4 atoms, 686 k-points): 45 to 82 s each on 16 vCPUs.", "Together these used 68 vCPU-minutes."]}}